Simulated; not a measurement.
{"formula": "Na3LiZr2Se6", "space_group": "C2/m", "property": "Bader charges", "method": {"name": "r²SCAN, with Bader's analysis of the density", "program": "our DFT code", "known_error": "In our tests on over 100 crystals, our DFT code's and VASP's mean charges of an element differed by 0.01 e in the median, and by about 0.3 e at most, in perchlorates, where our DFT code's match a calculation with all the electrons."}, "notes": ["A Bader charge is not an oxidation state: in a salt it's usually smaller, and in an alloy it also counts how the atoms share the space.", "Our own script averages the atoms' charges, and gives any maximum of the density on a bond between two like atoms of a non-metal or metalloid to those atoms.", "The remaining notes are on the crystal's structure and ground state.", "The gap in r²SCAN is typically 20 to 30% too narrow, by our tests."], "values": {"mean_charges_e": {"Na": 0.86, "Li": 0.91, "Zr": 2.1, "Se": -1.28}, "mean_basin_volumes_Å3": {"Na": 9.4, "Li": 4.0, "Zr": 13.5, "Se": 36.5}}, "structure": {"cell": {"a": 6.844, "b": 11.856, "c": 7.225, "beta": 108.46}, "sites": [["Na", "2a", 0, 0, 0], ["Na", "4g", 0, 0.3378, 0], ["Li", "2d", 0, 0.5, 0.5], ["Zr", "4h", 0, 0.1676, 0.5], ["Se", "4i", 0.2274, 0, 0.7215], ["Se", "8j", 0.2476, 0.3267, 0.7218]], "relaxed_in": "r²SCAN", "starting_structure": "a calculated one, made by putting other elements into a structure from the Materials Project or the Crystallography Open Database and relaxing it with the learned potential PET-OMat"}, "ground_state": {"method": "r²SCAN", "program": "our DFT code", "energy_above_hull_meV_per_atom": 0, "magnetic_order": "none"}, "run_times": {"this_property": ["Our DFT code, r²SCAN single point with Bader charges (12 atoms, 180 k-points): 9 s on 16 vCPUs (AMD EPYC)."]}}